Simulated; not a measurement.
{"formula": "Y4HfP5", "space_group": "I4/mmm", "property": "optical response and colour of a metal", "method": {"name": "r²SCAN", "program": "dft", "known_error": "In our tests on 21 metals, its reflectance near 633 nm missed the measured one by 4 percentage points in the median, but by 19 to 28 in copper, TiN and AuAl₂, and in an earlier test by 38 in VN."}, "notes": ["The spectrum is that of independent particles, without local fields or spin–orbit coupling. The free electrons' damping isn't calculated, but taken as 0.1 eV. The transitions between bands are smeared by 0.1 eV, and their lifetimes, which would smooth peaks and dips, are left out.", "A reflectance is a flat surface's at normal incidence, and the colour is that of its mirror reflection in daylight. They and ε are means over polarisations. The film is free-standing and has that mean ε, and the sunlight is AM1.5G. The sphere is far smaller than the wavelength, and a value for a range is a mean over photon energy.", "The lowest plasmon is taken as the first energy at which ε₁ rises through zero with an ε₂ under 2, or under 5 if that zero is sharp. The strongest peak of energy loss can lie far higher."], "structure": {"cell": {"a": 3.95, "c": 27.851}, "sites": [["Y", "4e", 0, 0, 0.1989], ["Y", "4e", 0, 0, 0.4013], ["Hf", "2a", 0, 0, 0], ["P", "2b", 0, 0, 0.5], ["P", "4e", 0, 0, 0.0947], ["P", "4e", 0, 0, 0.3008]], "relaxed_in": "r²SCAN", "starting_structure": "a calculated one from the Alexandria database"}, "values": {"unscreened_plasma_energy_of_free_electrons_eV": 3.55, "least_unscreened_plasma_energy_over_polarisations_eV": 3.18, "polarisation_of_plasmon_and_onset": "across c", "lowest_plasmon_eV": 0.93, "interband_onset_eV": 0.9, "width_of_clear_window_above_plasmon_eV": 0.0, "reflectance_percent": {"450 nm": 35, "550 nm": 37, "633 nm": 37, "650 nm": 36}, "permittivity_at_633_nm": {"ε1": 9.0, "ε2": 9.9}, "interband_ε2": {"0.5 eV": 2.4, "0.75 eV": 1.4, "1 eV": 1.8, "1.25 eV": 4.8, "1.5 eV": 8.0, "2 eV": 10, "3 eV": 9.5, "5 eV": 8.5}, "colour_CIELAB": {"L*": 67, "a*": -1, "b*": 3, "C*": 3}, "sunlight_absorbed_by_an_opaque_piece_percent": 62, "daylight_through_a_10_nm_film_percent": 38, "width_of_hyperbolic_range_eV": 0.0, "absorption_of_a_small_sphere_in_water_um2_per_um3": {"400 to 700 nm": 12, "700 to 1350 nm": 6.2}, "mean_interband_ε2_from_800_to_2500_nm": 3.4}, "ground_state": {"method": "r²SCAN", "program": "dft", "energy_above_hull_meV_per_atom": 35, "magnetic_order": "none"}, "notes_on_the_results": {"notes": ["The free electrons' plasma energy is 3.55 eV (3.7 across c and 3.2 along c). The plasmon is given for light polarised across c, where the crystal conducts best. With the transitions between bands, the lowest plasmon lies at 0.93 eV, where that polarisation's ε₁ rises through zero and ε₂, with the free electrons' part, is 2.8. With such a loss a zero counts only if its width is under a fifth of its energy, and this one's width is 0.14 eV, which depends on the assumed damping. By axis, the lowest plasmons are: 0.93 eV across c and 0.98 eV along c.", "Up to 8 eV, the mean ε₂ of the transitions between bands has a local peak of 11 at 2.2 eV. For light polarised across c, the ε₂ of the transitions between bands first reaches 1 at 0.90 eV. It is over 1 at the plasmon, so no clear window, in which it would stay under 1, opens there.", "Between 0.5 and 5 eV, a small sphere of it in water absorbs with its most prominent peak at 0.86 eV, where its cross-section for each volume is 27 μm² per μm³ and ε is −3.3 + 3.0i for the polarisation that absorbs most. By 5 eV that cross-section has risen further, to 46. The sphere's plasmon needs ε₁ near −3.5 and a small ε₂.", "From 6.21 eV to 6.61 eV, ε₁ is negative for one polarisation and positive for another. But to count as hyperbolic it has to be larger in size than ε₂ in both, and no such range is 0.05 eV wide. Within that stretch it comes nearest at 6.50 eV, where ε is −0.55 + 7.8i across c and 0.57 + 7.9i along c."]}, "run_times": {"this_property": ["r²SCAN single point with independent-particle optics (10 atoms, 256 k-points, 128-point k-mesh for the optics, 137 bands, k·p interpolation between the k-points): 86 s on 4 vCPUs (AMD EPYC)."]}}